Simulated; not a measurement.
{"formula": "Rb3LuV2O8", "space_group": "P-3m1", "property": "relaxed structure and formation energy", "method": {"name": "r²SCAN", "program": "dft", "known_error": "On oxides and halides in our tests, it missed measured formation enthalpies by 0.07 eV per atom and volumes by 1% on average. Its competing phases and elements may have used any of our builds. Put on one zero, their energies agreed within 0.13 meV per atom in nine of ten, but about one magnetic run in fifty ended in another state."}, "notes": ["A learned potential took the relaxation's first steps, and DFT finished it. No distortion of lower symmetry was looked for, except any that an order of spins or orbitals brings, so the crystal may be unstable against one.", "The hull is built from a list of measured and predicted phases of these elements, in the same method. Most of those were relaxed by a learned potential and then loosely by DFT, which in a few left the potential's cell as it was.", "In our tests the cohesive energies of 22 transition metals missed by 0.4 eV per atom on average, and a compound carries its elements' errors in proportion.", "A label such as Rb1 counts that element's sites, in the structure's order.", "The formation energy is relative to bcc Rb, hcp Lu (ferromagnetic in r²SCAN, unlike the real metal; the moments lower that metal by about 25 meV per Lu atom), bcc V and O₂ molecules.", "Our list of phases has no other structure of this formula, so none was compared.", "In a chromate or an alkali metal's vanadate, the gap in r²SCAN can be too wide, as four were by 15 to 23% in our tests."], "structure": {"cell": {"a": 5.946, "c": 7.829}, "sites": [["Rb", "1a", 0, 0, 0], ["Rb", "2d", "1/3", "2/3", 0.2988], ["Lu", "1b", 0, 0, 0.5], ["V", "2d", "1/3", "2/3", 0.7392], ["O", "2d", "1/3", "2/3", 0.9497], ["O", "6i", 0.1744, 0.8256, 0.6648]], "relaxed_in": "r²SCAN", "before_relaxation": {"source": "a calculated one, made by putting other elements into a structure from the Materials Project or the Crystallography Open Database and relaxing it with the learned potential PET-OMat", "space_group": "P-3m1", "cell": {"a": 6.009, "c": 7.95}, "sites": [["Rb", "1a", 0, 0, 0], ["Rb", "2d", "1/3", "2/3", 0.2951], ["Lu", "1b", 0, 0, 0.5], ["V", "2d", "1/3", "2/3", 0.7361], ["O", "2d", "1/3", "2/3", 0.9479], ["O", "6i", 0.173, 0.827, 0.662]]}}, "values": {"formation_energy_eV_per_atom": -2.79, "energy_above_hull_meV_per_atom": 0, "cohesive_energy_eV_per_atom": 5.55, "band_gap_eV": 3.81, "gap_is_direct": false, "least_direct_gap_eV": 3.91, "density_g_per_cm3": 4.58, "volume_Å3_per_atom": 17.12, "magnetic_order": "none", "dimensions_of_bonding": 3, "is_polar": false, "nearest_neighbours_Å": {"V–O": 1.65, "Lu–O": 2.21, "Rb–O": 2.73}, "neighbours": {"Rb1": "12 O (6 at 3.18 and 6 at 3.46 Å)", "Rb2": "10 O (1 at 2.73, 6 at 2.99 and 3 at 3.30 Å) [3 more O at 3.95 Å]", "Lu": "6 O at 2.21 Å [LuO₆ octahedron]", "V": "4 O (1 at 1.65 and 3 at 1.74 Å) [VO₄ tetrahedron]", "O1": "1 V at 1.65 Å and 4 Rb (1 at 2.73 and 3 at 3.46 Å)", "O2": "1 V at 1.74 Å, 1 Lu at 2.21 Å and 4 Rb (2 at 2.99, 1 at 3.18 and 1 at 3.30 Å)"}, "shortest_distances_of_other_pairs_Å": {"Rb–V": 3.45, "Rb–Lu": 3.78, "Lu–V": 3.91}, "lowest_mixture_of_other_formulas": [{"formula": "Rb4V2O7", "space_group": "C2/m", "share_of_atoms": 0.696, "formation_energy_eV_per_atom": -2.46, "structure_is_by_analogy": true}, {"formula": "LuVO4", "space_group": "I4_1/amd", "share_of_atoms": 0.214, "formation_energy_eV_per_atom": -3.248, "structure_is_from": "the Materials Project"}, {"formula": "Lu2O3", "space_group": "Ia-3", "share_of_atoms": 0.089, "formation_energy_eV_per_atom": -3.86, "structure_is_from": "the Materials Project"}], "energy_above_that_mixture_meV_per_atom": -36}, "notes_on_the_results": {"notes": ["Through its 6 O, Lu shares corners with 6 V. Through its 4 O, V shares corners with 3 Lu. That count leaves out Rb.", "The relaxed crystal is itself among the listed phases, one built by analogy with a form of Rb₃ErV₂O₈.", "No moments survive from a start with parallel spins.", "The band gap is indirect, from M to Γ. The least direct gap lies at a point near k = (0.06, 0, 0.11). Here k is in the reciprocal axes of the conventional cell."]}, "run_times": {"relaxation_and_ground_state": ["r²SCAN single point, 2 runs (14 atoms): 14 s (36 k-points, spin-polarised) and 18 s (240 k-points) on 4 vCPUs (Intel Xeon).", "r²SCAN relaxation (14 atoms, 36 k-points, 6 steps): 11 s on 4 vCPUs (Intel Xeon).", "r²SCAN single point with band energies, 2 runs (14 atoms, 36 k-points): 11 s (bands at 38 k-points) and 11 s (bands at 21 k-points) on 4 vCPUs (Intel Xeon).", "Together these used 4.3 vCPU-minutes."]}}